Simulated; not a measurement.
{"fragment": "Mo(cyclo[CCHCHCHCH])Cp", "formula": "MoC10H9", "abbreviations": {"Cp": "cyclopentadienyl, C5H5"}, "face": "Mo₅Si₃(110)", "about": "Part of a network of reactions for the thermal atomic layer deposition of Mo5Si3 on itself. The slab was cut from the crystal at rev-vdW-DF2's lattice (a = 9.661, c = 4.905 Å), and is 6.8 Å thick, with its lowest 39% of atoms held and Si outermost. In rev-vdW-DF2 it had the lowest surface energy of 18 endings of 3 low-index faces that aren't polar, each in its smallest cell, at chemical potentials midway between those of the film's equilibria with its two neighbouring solids. In rev-vdW-DF2's tests of this slab with Cl, CO and an adatom, a finer k-mesh than the energies' moved an energy of adsorption by up to 0.01 eV (0.7%), a wider cell (where the site was the same) by 0.010 eV (0.5%), and more held layers by 0.11 eV (5.8%), where the percentages are of those energies' mean size.", "method": "Plane-wave PAW DFT. rev-vdW-DF2 made the structures and vibrations, from starts that learned potentials proposed, and r²SCAN+rVV10, optB88-vdW and RPBE are single points on those structures. optB88-vdW is close kin to rev-vdW-DF2, so their agreement shows little, and RPBE has no dispersion, so it binds large fragments too weakly. A star marks what is adsorbed. Each fragment is alone in its cell on a clean face, where a film that grows is crowded and rough. Energies are electronic, with no zero-point energy unless they say so. The slab is Mo50Si40, with its lowest 35 atoms held, in a cell of 1.68 nm² by 25 Å, with a dipole correction. Its k-mesh is 2×2 shifted for structures and 3×3 shifted for energies, which are extrapolated from a Gaussian smearing of 0.2 eV. Each energy had a search for lower electronic states. rev-vdW-DF2's also tested for a magnet, and the other methods have spin only where it found one. Free molecules and solids were relaxed in rev-vdW-DF2 too, in cells and meshes of their own, and each method has one cutoff for them and the slab. Atoms count as bonded within 1.22 times the sum of their covalent radii plus 0.1 Å, and hollows of different stacking aren't told apart. Wavenumbers are with the slab held still, so by the reduced mass the stretch of a bond to one of its atoms is too low, by up to about half where that atom is much the lighter.", "search": "The learned potential PET-MAD relaxed 112 starts, which were made by docking it at random sites. It then tried 96 changes to the lowest. Another learned potential relaxed 144 more starts. DFT relaxed 3 of the proposed structures.", "known_errors": ["Against 9 binding energies of H, O and small molecules on Ru, Rh and Ir, derived from measurements, the mean absolute error was 0.33 eV (29% of the mean size) in rev-vdW-DF2, 0.49 (43%) in r²SCAN+rVV10, 0.33 (29%) in optB88-vdW and 0.29 (25%) in RPBE. In rev-vdW-DF2, all of them were too strong. RPBE's error is mostly that of NH₃ and two alkanes, which it binds too weakly or not at all. In rev-vdW-DF2, 7 differences between them of over 0.2 eV (0.61 on average) were 25% off, and 100% had the right sign. So rev-vdW-DF2 missed our pass mark (0.2 eV and 25%, with differences under 50% off and 85% right in sign). Trends between faces are barely tested. No measured case had a halogen, a precursor or a large ligand, or was on Mo or a compound.", "In all 26 whole reactions that were checked against tabulated enthalpies (of metal halides, carbonyls and RuO₄), all four methods put the way from the gaseous precursor to the film too far uphill, by a mean 1.6 to 1.9 eV a molecule (47% to 57% of the mean size). Their spread doesn't show this error, and how it's shared among the steps is unknown.", "A random 75 early fragments were searched again, about three times as hard and from another seed. In rev-vdW-DF2 that found a state over 0.1 eV lower (3% of a mean formation energy) in 6 of them, by at most 0.8 eV. The larger ones among them had had about 50 to 65 starts on PET-MAD, where later ones have 112."], "first_starts_that_became_something_else_on_PET-MAD": {"Mo([CH]1[CH][CH][C]([CH]2[CH][CH][CH][CH]2)[CH]1)*": 10, "Mo(cyclo[CCCHCHCH])(Cp)* + H*": 2, "Mo(cyclo[CCHCHCHCH])2* + H*": 1, "Mo(cyclo[CCHCCHCH])(Cp)* + H*": 1, "others": 1}, "formation_energy_eV": {"reaction": "Mo(solid) + 10 CH4(g) → Mo(cyclo[CCHCHCHCH])(Cp)* + 15.5 H2(g)", "rev-vdW-DF2": 9.66, "r²SCAN+rVV10": 11.01, "optB88-vdW": 9.62, "RPBE": 12.39, "range": "2.77 eV, 26% of their mean size (1.39 eV without RPBE)", "signs": "agree"}, "in_rev-vdW-DF2": {"bonded": "Mo to 1 Mo and 2 Si; C to 2 Mo", "bonds_to_the_slab_Å": {"Mo1–Si(s)": [2.56, 2.56], "Mo1–Mo(s)": [3.27], "C12–Mo(s)": [2.25, 2.39]}, "own_bonds_Å": {"Mo1–C2": 2.36, "Mo1–C4": 2.29, "C2–C4": 1.43, "Mo1–C6": 2.27, "C4–C6": 1.44, "Mo1–C8": 2.29, "C6–C8": 1.43, "Mo1–C10": 2.36, "C2–C10": 1.43, "C8–C10": 1.43, "Mo1–C12": 2.43, "Mo1–C13": 2.37, "C12–C13": 1.47, "Mo1–C15": 2.39, "C13–C15": 1.41, "Mo1–C17": 2.39, "C15–C17": 1.43, "Mo1–C19": 2.37, "C12–C19": 1.47, "C17–C19": 1.41}, "bader_charge_e": -0.06, "bader_charges_e": {"Mo1": 0.97, "C2": -0.12, "C4": -0.13, "C6": -0.13, "C8": -0.13, "C10": -0.12, "C12": -0.49, "C13": -0.14, "C15": -0.11, "C17": -0.11, "C19": -0.14}, "work_function_eV": {"clean": 4.94, "with_it": 3.76}, "d_band_centre_of_the_bonded_atoms_when_clean_eV": -0.32, "largest_move_of_a_slab_atom_Å": 0.2, "wavenumbers_cm-1": "58 62 67 90 125 166 173 213 218 244 292 325 359 365 376 558 569 582 583 785 787 799 800 814 817 819 826 858 870 886 908 915 980 982 996 1043 1046 1046 1052 1099 1103 1134 1240 1265 1344 1346 1357 1388 1396 1408 1416 3096 3098 3109 3118 3118 3131 3143 3149 3160", "poses_and_their_eV_above_it_on_the_structures_mesh": [["Mo to 1 Mo and 2 Si; C to 2 Mo", 0.0], ["Mo to 3 Mo and 3 Si; C to 1 Mo; C to 2 Mo; C to 1 Si", 0.08], ["Mo to 3 Mo and 3 Si; C to 1 Mo (×2)", 0.14]], "structure_Å": "Mo1 0.00 0.00 2.07; C2 0.42 -2.25 2.64; H3 0.17 -3.13 2.06; C4 -0.42 -1.63 3.62; H5 -1.42 -1.94 3.88; C6 0.35 -0.59 4.23; H7 0.02 0.04 5.05; C8 1.63 -0.52 3.59; H9 2.45 0.16 3.82; C10 1.67 -1.57 2.62; H11 2.53 -1.85 2.02; C12 -1.05 1.89 0.96; C13 -2.01 1.23 1.85; H14 -2.94 0.76 1.55; C15 -1.59 1.39 3.19; H16 -2.12 1.04 4.07; C17 -0.34 2.09 3.18; H18 0.25 2.35 4.06; C19 0.02 2.35 1.85; H20 0.91 2.89 1.54; Mo(s) -0.53 0.95 -1.01; Si(s) 1.57 -0.20 0.06; Si(s) -0.66 -1.44 0.06; Mo(s) -1.81 3.25 -0.84"}, "run_times": ["a search for a fragment's poses with the learned potential PET-MAD (110 atoms): 1,391 s on 16 vCPUs (AMD EPYC).", "relaxations with a learned potential, and not DFT (110 atoms): 39 s on one shared H100.", "rev-vdW-DF2 relaxation of a slab, 4 runs (90 to 110 atoms): 49 to 912 s each on 16 vCPUs (AMD EPYC, Intel Xeon).", "rev-vdW-DF2 single point on a slab, with a search for lower electronic states, 4 runs (90 to 110 atoms): 79 to 846 s each on 16 vCPUs (AMD EPYC, Intel Xeon).", "r²SCAN+rVV10 single point on a slab, with a search for lower electronic states, 2 runs (90 to 110 atoms): 182 to 275 s each on 16 vCPUs (AMD EPYC).", "optB88-vdW single point on a slab, with a search for lower electronic states, 2 runs (90 to 110 atoms): 94 to 248 s each on 16 vCPUs (AMD EPYC, Intel Xeon).", "RPBE single point on a slab, with a search for lower electronic states, 2 runs (90 to 110 atoms): 86 to 105 s each on 16 vCPUs (AMD EPYC).", "rev-vdW-DF2 force constants of an adsorbate by finite differences in the DFT code, 4 runs (110 atoms): 719 to 2,111 s each on 16 vCPUs (AMD EPYC, Intel Xeon)."]}